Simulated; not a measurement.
{"formula": "LiTmO2", "space_group": "Pnma", "property": "band gap", "method": {"name": "HSE06, without phonons or spin–orbit coupling", "program": "our DFT code"}, "notes": ["HSE06's band edges were sought on its k-mesh, at points where the ground state's bands lie at or near their edges, and where its own levels pointed to a narrower gap. So a place that symmetry doesn't fix is usually taken from those bands, and is only rough.", "Real 4f levels can lie within the gap, and absorb light below it.", "Coordinates of k are in the reciprocal axes of the conventional cell.", "The remaining notes are on the crystal's structure and ground state.", "Tm is calculated as trivalent, with its 4f electrons held in the core, so their moment and levels are left out. Its PAW file is pslibrary's, regenerated with an added f projector that was set by agreement with VASP.", "Tm's empty 4f level may really lie below the conduction band, and narrow the gap."], "caution": "The crystal's structure or ground state is in some doubt; see the notes after the results.", "structure": {"cell": {"a": 10.918, "b": 3.298, "c": 5.218}, "sites": [["Li", "4c", 0.0692, 0.25, 0.0962], ["Tm", "4c", 0.3601, 0.25, 0.0474], ["O", "4c", 0.0256, 0.25, 0.7396], ["O", "4c", 0.2089, 0.25, 0.3144]], "relaxed_in": "r²SCAN", "starting_structure": "a calculated one from the Open Quantum Materials Database"}, "values": {"band_gap_eV": 6.44, "gap_type": "indirect", "valence_top_at": "near k = (0, 0, 0.12)", "conduction_bottom_at": "Γ", "least_direct_gap_eV": 6.48, "least_direct_gap_at": "Γ"}, "ground_state": {"method": "r²SCAN", "program": "our DFT code", "energy_above_hull_meV_per_atom": 0, "band_gap_eV": 5.49, "magnetic_order_without_4f_moments": "none"}, "notes_on_the_results": {"notes": ["At their nearest, the two edges' k-points lie 0.15 Å⁻¹ apart.", "The remaining notes are on the crystal's structure and ground state.", "Only estimates put some other structures of this formula higher, so one may still be lower. They rest partly on a stored DFT result in VASP's r²SCAN, shifted by a fit to the scale of our DFT code's r²SCAN, and partly on a structure that a learned potential relaxed, and DFT didn't."], "on_the_method": {"known_error": "In our tests on 19 crystals other than halides to which it gave over 6 eV, HSE06 missed the measured gap, mostly an edge of absorption, by 0.65 eV on average, and was usually too narrow."}}, "run_times": {"this_property": ["Our DFT code, HSE06 single point with band energies (16 atoms, 24 k-points, bands at 6 k-points): 50 s on 16 vCPUs (Intel Xeon)."]}}